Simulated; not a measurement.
{"property": "hyperfine couplings of a paramagnetic defect, as ESR and ENDOR would see them", "host": "germanium", "formula": "Ge", "defect": "a vacancy of Ge next to an interstitial H", "symbol": "v_Ge–H_i", "charge": 0, "spin_S": "1/2", "method": "Every coupling is calculated by DFT, and not measured, in the plane-wave PAW program VASP 6.6.1 (a patched build), with the tensors as in Szász, Hornos, Marsman and Gali (Phys. Rev. B 88, 075202). Each is under its method's name: the screened hybrid HSE06; DD-PBE0, an unscreened hybrid with a share of 1/ε∞ = 0.065 of exact exchange (with ε∞ from HSE06 in our DFT code); the meta-GGA r²SCAN; or the GGA PBEsol. With less exact exchange a trapped carrier tends to spread further. The cell has 216 sites, on the measured lattice (at 298 K, doi:10.1107/S0021889875010965), with one mean-value k-point, a cutoff of 400 eV and the PAW files Ge_GW and H. The starting structure and the spin came from an earlier search over sites, shapes and spins, in r²SCAN and HSE06 in our DFT code. HSE06 relaxed it at that spin, aiming at forces under 0.05 eV/Å. Each method was then made self-consistent at that one structure and spin, from HSE06's orbitals. To show the one k-point's error, which is probably smaller in the hybrids, PBEsol was also run on a 2×2×2 Monkhorst–Pack mesh. It leaves out the frozen core's polarisation at Ge. No quadrupole coupling is given for Ge, as the field gradient there depends too much on the PAW file or on spin–orbit coupling. The calculation is scalar-relativistic, with no spin–orbit coupling, and so has no g shift and no orbital term. It has no vibrations either. Nuclear spins, moments and abundances are from EasySpin's table, after Stone (IAEA INDC(NDS)-0658 and 0650).", "lab_check": "For nuclei other than transition-metal guests' own, the method passed its check against 73 measured couplings of 45 centres: HSE06's median error in a coupling's size was 7%, with 65 within 30%. DD-PBE0's was 7%, r²SCAN's 10% and PBEsol's 19%. HSE06's median error in 16 measured quadrupole couplings' sizes was 8%, and 58 of 71 centres had the point group of their source's model. Signs weren't checked, and many of the measured values were read from abstracts or from others' tables. Another 8 measured centres have no finished calculation.", "known_error": "In tests in HSE06 on a few centres, the largest coupling of the atom with the most spin changed by up to 7% in a cell twice as large (5 centres, in SiC, AlN, Si₃N₄ and HfO₂), by up to 3% with a higher cutoff and finer grids (9 centres), and by under 1% when relaxed further (10). In the first two of those tests, weaker couplings changed by up to 11% and 6%. All of those were at the Γ point. For five more centres in smaller cells of InGaZnO₄, In₂O₃ and ZnO, three of them at a mean-value point, the higher cutoff and finer grids changed none by over 4%. In narrower gaps the spin reaches further, and the errors are larger: for Se⁺ in Si, in PBEsol, 512 sites on a mesh changed the nearest Si's coupling by about 20%, and a weaker one by over a factor of two. Each PAW file was tested on a few small radicals or free ions, against all-electron X2C in PySCF in the same functional, with the coupling's operator by our own code. Each isotope below has VASP's error in a for the worst test with s-like spin, and for the worst with pure p or d spin, whose a comes from polarisation alone, where there was such a test. Those errors are percentages of the all-electron HSE06 value, and a positive one lies on the side away from zero. With p or d spin, much of r²SCAN's and PBEsol's difference from HSE06 in a is this error in the core's treatment, so b and the atoms' spins compare the functionals more fairly. The field gradients weren't tested in that way. Quadrupole couplings of B, Zn, Ga, Ge and In may be somewhat off. Searching 61 defects again, with three times the random moves, found a lower state at 7 of their 183 stable charges (4%).", "definitions": "Couplings are for H = S·A·I, with the state's whole spin S, and include the sign of the isotope's magnetic moment. The isotropic part a is the contact term. The axial part b is half of the dipolar principal value of largest size, so an axial tensor has a + 2b along its axis and a − b across it. At g = 2, 28.0 MHz splits a line by 1 mT. Vzz is the electric field gradient's principal value of largest size, and η is |Vxx − Vyy|/|Vzz|. In the methods other than HSE06, b and Vzz are from the principal values whose axes lie nearest to HSE06's. An atom's spin is the net spin, in electrons, of all the space that is nearer to it than to any other atom, so a vacancy's is shared among its neighbours. The parts by angular momentum are those within its PAW sphere, which misses much of a diffuse orbital and can take in some of a neighbour's. Places are in Å from the defect's middle. They and the axes are in the Cartesian frame of the primitive cell below. A small v is a vacancy.", "notes": ["In HSE06 13% of the net spin lies on the half of the cell's atoms that are furthest from the defect and from its main spins, so its couplings probably depend on the cell's size.", "In PBEsol on the mesh a level is partly filled, or a filled one lies above an empty one, so there the state isn't a gapped ground state at this spin.", "In PBEsol the largest coupling of the atom with the most spin differs between the one k-point and the mesh by 56% of the larger, so the other methods' values may be rough too."], "structure_in_HSE06": {"in_words": "One H lies between the sites, with 1 Ge at 1.54 Å. A 4-fold site of Ge is empty, 1.04 Å from the H.", "atoms_as_element_x_y_z_spin": ["H 0.29 0.32 -0.29 0.03", "Ge 1.19 1.18 -1.19 0.00", "Ge 0.83 -1.68 1.48 0.04", "Ge -1.49 -1.68 -0.84 0.04", "Ge -1.61 0.93 1.60 0.32", "Ge 2.57 2.55 0.28 0.00", "Ge -0.28 2.55 -2.57 0.00", "Ge 2.56 -0.31 -2.56 0.01"]}, "spin_on_all_atoms_by_element": {"HSE06": {"Ge": 0.96, "H": 0.03}, "DD-PBE0": {"Ge": 0.97, "H": 0.03}, "r²SCAN": {"Ge": 0.97, "H": 0.03}, "PBEsol": {"Ge": 0.98, "H": 0.02}, "PBEsol on the mesh": {"Ge": 0.98, "H": 0.02}}, "isotopes": {"¹H": {"I": "1/2", "γ/2π_MHz/T": 42.577, "natural_abundance_percent": 99.9885, "tests_on_radicals": {"with s-like spin": {"all_electron_a_in_HSE06_MHz": 1440, "VASP's_error_percent": {"HSE06": 0, "r²SCAN": 1, "PBEsol": 0}}}}, "⁷³Ge": {"I": "9/2", "γ/2π_MHz/T": -1.49, "Q_barn": -0.19, "natural_abundance_percent": 7.73, "tests_on_radicals": {"with s-like spin": {"all_electron_a_in_HSE06_MHz": -209, "VASP's_error_percent": {"HSE06": 1, "r²SCAN": -2, "PBEsol": 1}}, "with pure p spin": {"all_electron_a_in_HSE06_MHz": -60.2, "VASP's_error_percent": {"HSE06": -3, "r²SCAN": -14, "PBEsol": 0}}, "VASP's_error_in_b_in_HSE06_percent": 1}}}, "about_the_shells": "No symmetry was imposed on the runs. The approximate point group has those of the crystal's operations that keep the nearby atoms within 0.07 Å (0.2 Å in a flexible network, if its bonds match), and the main spins and their couplings within 15%, in HSE06 or on a mesh if one was run. Spins and tensors are averaged over it, since the supercell and its k-point often have less symmetry than the defect. Where they split like nuclei by more than that, the group found is too low. A shell is the nuclei of one element that lie about as far from the defect's middle and whose principal values match within about 5% of the largest, by symmetry or by chance. Its values are their mean, and its place, neighbours and axis are those of one of them. Only the defect's own atoms, those with the most spin and the most strongly coupled are given, and none that lies nearly as close to the defect's image in the next cell. The values are for one frozen structure, whose spin can be gathered on fewer atoms than ESR finds. A real centre that hops or tunnels between like distortions shows their average, and one on another of the host's sites may differ.", "approximate_point_group": "Cs", "shells": [{"nucleus": "¹H", "count": 1, "role": "the defect's own", "caution": "Some of these results are doubtful; see the notes after them.", "place_Å": "0.29 0.32 -0.29", "from_the_nearest_atom_with_the_most_spin_Å": 2.75, "neighbours": "1 Ge at 1.54 Å", "spin_on_each_atom": {"HSE06": 0.035, "DD-PBE0": 0.027, "r²SCAN": 0.029, "PBEsol": 0.023, "PBEsol on the mesh": 0.018}, "isotropic_a_MHz": {"HSE06": -1.2, "DD-PBE0": -1.24, "r²SCAN": -0.75, "PBEsol": -0.86, "PBEsol on the mesh": 8.67}, "axial_b_MHz": {"HSE06": 2.4, "DD-PBE0": 1.75, "r²SCAN": 2.1, "PBEsol": 1.39, "PBEsol on the mesh": 0.55}, "principal_values_in_HSE06_MHz": [-4.16, 3.6, -3.05], "axis_of_b_in_HSE06": "0.69 -0.21 -0.69", "notes_on_the_results": {"caution": ["Between the one k-point and the mesh, PBEsol differs by over a third in this shell's largest hyperfine coupling, so every method is rough there."]}}, {"nucleus": "⁷³Ge", "count": 1, "role": "the one with the most spin in HSE06", "caution": "Some of these results are doubtful; see the notes after them.", "place_Å": "-1.61 0.93 1.60", "neighbours": "3 Ge at 2.46 to 2.48 Å and 1 H at 2.75 Å", "spin_on_each_atom": {"HSE06": 0.317, "DD-PBE0": 0.239, "r²SCAN": 0.282, "PBEsol": 0.195, "PBEsol on the mesh": 0.09}, "spin_in_its_sphere_in_HSE06": {"s": 0.048, "p": 0.15, "d": -0.001}, "isotropic_a_MHz": {"HSE06": -169, "DD-PBE0": -133, "r²SCAN": -149, "PBEsol": -116, "PBEsol on the mesh": -50.7}, "axial_b_MHz": {"HSE06": -15.8, "DD-PBE0": -11.6, "r²SCAN": -14.4, "PBEsol": -9.19}, "principal_values_in_HSE06_MHz": [-201, -154, -153], "axis_of_b_in_HSE06": "-0.57 0.60 0.57", "notes_on_the_results": {"caution": ["Between the one k-point and the mesh, PBEsol differs by over a third in this shell's largest hyperfine coupling, so every method is rough there."]}}, {"nucleus": "⁷³Ge", "count": 2, "place_Å": "0.83 -1.68 1.48", "from_the_nearest_atom_with_the_most_spin_Å": 3.57, "neighbours": "3 Ge at 2.46 to 2.55 Å and 1 H at 2.72 Å", "spin_on_each_atom": {"HSE06": 0.044, "DD-PBE0": 0.041, "r²SCAN": 0.041, "PBEsol": 0.039, "PBEsol on the mesh": 0.038}, "spin_in_its_sphere_in_HSE06": {"s": 0.009, "p": 0.017, "d": 0.002}, "isotropic_a_MHz": {"HSE06": -33.0, "DD-PBE0": -27.7, "r²SCAN": -31.8, "PBEsol": -24.4, "PBEsol on the mesh": -29.1}, "axial_b_MHz": {"HSE06": -1.98, "DD-PBE0": -1.81, "r²SCAN": -1.89, "PBEsol": -1.66, "PBEsol on the mesh": -1.33}, "principal_values_in_HSE06_MHz": [-36.9, -31.4, -30.5], "axis_of_b_in_HSE06": "-0.60 0.65 -0.46"}, {"nucleus": "⁷³Ge", "count": 2, "caution": "Some of these results are doubtful; see the notes after them.", "place_Å": "2.47 -3.11 0.29", "from_the_nearest_atom_with_the_most_spin_Å": 5.89, "neighbours": "4 Ge at 2.44 to 2.49 Å", "spin_on_each_atom": {"HSE06": 0.035, "DD-PBE0": 0.033, "r²SCAN": 0.034, "PBEsol": 0.03, "PBEsol on the mesh": 0.017}, "spin_in_its_sphere_in_HSE06": {"s": 0.003, "p": 0.019}, "isotropic_a_MHz": {"HSE06": -9.18, "DD-PBE0": -7.5, "r²SCAN": -9.6, "PBEsol": -6.95, "PBEsol on the mesh": -3.94}, "axial_b_MHz": {"HSE06": -2.13, "DD-PBE0": -1.99, "r²SCAN": -2.12, "PBEsol": -1.85, "PBEsol on the mesh": -0.68}, "principal_values_in_HSE06_MHz": [-13.5, -7.18, -6.92], "axis_of_b_in_HSE06": "-0.59 0.66 0.48", "notes_on_the_results": {"caution": ["Between the one k-point and the mesh, PBEsol differs by over a third in this shell's largest hyperfine coupling, so every method is rough there."]}}, {"nucleus": "⁷³Ge", "count": 2, "caution": "Some of these results are doubtful; see the notes after them.", "place_Å": "-4.52 3.92 1.71", "from_the_nearest_atom_with_the_most_spin_Å": 4.17, "neighbours": "4 Ge at 2.45 to 2.47 Å", "spin_on_each_atom": {"HSE06": 0.039, "DD-PBE0": 0.035, "r²SCAN": 0.038, "PBEsol": 0.033, "PBEsol on the mesh": 0.016}, "spin_in_its_sphere_in_HSE06": {"s": 0.002, "p": 0.022, "d": 0.001}, "isotropic_a_MHz": {"HSE06": -6.89, "DD-PBE0": -5.93, "r²SCAN": -7.48, "PBEsol": -6.35, "PBEsol on the mesh": -3.41}, "axial_b_MHz": {"HSE06": -2.51, "DD-PBE0": -2.24, "r²SCAN": -2.47, "PBEsol": -1.99, "PBEsol on the mesh": -0.79}, "principal_values_in_HSE06_MHz": [-11.9, -4.52, -4.25], "axis_of_b_in_HSE06": "-0.58 0.64 0.50", "notes_on_the_results": {"caution": ["Between the one k-point and the mesh, PBEsol differs by over a third in this shell's largest hyperfine coupling, so every method is rough there."]}}, {"nucleus": "⁷³Ge", "count": 2, "caution": "Some of these results are doubtful; see the notes after them.", "place_Å": "-3.08 2.47 0.32", "from_the_nearest_atom_with_the_most_spin_Å": 2.48, "neighbours": "4 Ge at 2.45 to 2.48 Å", "spin_on_each_atom": {"HSE06": 0.045, "DD-PBE0": 0.041, "r²SCAN": 0.04, "PBEsol": 0.037, "PBEsol on the mesh": 0.018}, "spin_in_its_sphere_in_HSE06": {"s": 0.002, "p": 0.019, "d": 0.003}, "isotropic_a_MHz": {"HSE06": -6.06, "DD-PBE0": -6.58, "r²SCAN": -7.6, "PBEsol": -7.59, "PBEsol on the mesh": -3.79}, "axial_b_MHz": {"HSE06": -2.42, "DD-PBE0": -2.09, "r²SCAN": -2.27, "PBEsol": -1.84, "PBEsol on the mesh": -0.62}, "principal_values_in_HSE06_MHz": [-10.9, -4.06, -3.21], "axis_of_b_in_HSE06": "-0.60 0.71 -0.37", "notes_on_the_results": {"caution": ["Between the one k-point and the mesh, PBEsol differs by over a third in this shell's largest hyperfine coupling, so every method is rough there."]}}, {"nucleus": "⁷³Ge", "count": 1, "caution": "Some of these results are doubtful; see the notes after them.", "place_Å": "-4.53 1.09 4.53", "from_the_nearest_atom_with_the_most_spin_Å": 4.14, "neighbours": "4 Ge at 2.45 Å", "spin_on_each_atom": {"HSE06": 0.033, "DD-PBE0": 0.03, "r²SCAN": 0.032, "PBEsol": 0.027, "PBEsol on the mesh": 0.014}, "spin_in_its_sphere_in_HSE06": {"s": 0.002, "p": 0.019, "d": 0.001}, "isotropic_a_MHz": {"HSE06": -6.49, "DD-PBE0": -5.48, "r²SCAN": -6.92, "PBEsol": -5.21, "PBEsol on the mesh": -2.28}, "axial_b_MHz": {"HSE06": -2.08, "DD-PBE0": -1.85, "r²SCAN": -2.06, "PBEsol": -1.64, "PBEsol on the mesh": -0.66}, "principal_values_in_HSE06_MHz": [-10.7, -4.48, -4.34], "axis_of_b_in_HSE06": "-0.56 0.62 0.56", "notes_on_the_results": {"caution": ["Between the one k-point and the mesh, PBEsol differs by over a third in this shell's largest hyperfine coupling, so every method is rough there."]}}], "agreement_between_methods": {"about": "Each is against HSE06. The overlap is 1 − Σ|s − s′|/Σ(|s| + |s′|) over all atoms, and is 1 where their spins are the same. The counts and the mean are over the shells above that have a principal value of 5 MHz or more in HSE06, and the mean is of the changes' sizes, in the principal value whose axis lies nearest to that of HSE06's largest.", "DD-PBE0": {"overlap_of_the_atoms'_spins": 0.88, "shells_with_the_same_sign_of_a": "6 of 6", "same_strongest_shell": true, "mean_change_in_the_largest_principal_value_percent": 13}, "r²SCAN": {"overlap_of_the_atoms'_spins": 0.93, "shells_with_the_same_sign_of_a": "6 of 6", "same_strongest_shell": true, "mean_change_in_the_largest_principal_value_percent": 6}, "PBEsol": {"overlap_of_the_atoms'_spins": 0.8, "shells_with_the_same_sign_of_a": "6 of 6", "same_strongest_shell": true, "mean_change_in_the_largest_principal_value_percent": 19}}, "host_crystal": {"space_group": "Fd-3m", "primitive_cell_Å": ["0.0000 2.8289 -2.8289", "-2.8285 -2.8288 0.0000", "0.0000 2.8289 2.8289"], "supercell_matrix": [[3, 6, 3], [3, 0, 3], [3, 0, -3]], "nearest_image_Å": 17}, "run_times": ["a rough start in PBEsol or PBEsol+U, an HSE06 relaxation, and the couplings in HSE06 and then in the three other methods, and in PBEsol on a mesh, in VASP (216 atoms): 15,194 s on 32 vCPUs (AMD EPYC)."]}